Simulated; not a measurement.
{"formula": "Sr2Mn(PO4)(P2O7)", "space_group": "P2_1/c", "property": "surface energy and band edges", "of": {"face": "(0 1 1)", "termination": "SrO4, with O at 0.45 Å beneath it as cut"}, "method": {"name": "r²SCAN+U (U = 1.7 eV on Mn) on a slab, with HSE06 for the band edges that are marked so", "program": "dft", "known_error": "Magnets with a gap are untested, and on ten faces of other crystals ionisation energies were on average 0.8 eV too low in r²SCAN and 0.4 eV off in HSE06, and up to 1.7 and 1.1 too low. No slab in those tests had a U."}, "notes": ["The slab was started in the crystal's magnetic order, and no other was tried at the face.", "The band edges are the crystal's own, and leave out the face's states in the gap.", "The moments are sizes, for each element's outermost atoms, however deep those lie. Each is within a sphere whose radius is about 0.4 of its atom's shortest bond, so a change in that bond at the face changes the value by that alone.", "The cut breaks 12.0 Sr–O (2.40 to 3.09 Å) and 1.5 Mn–O (1.95 Å) bonds per nm², besides 3.0 Sr–O (3.18 Å) contacts, for the two new faces together.", "The slab is bare and stoichiometric. A learned potential (PET-OMat) chose its cut and starting positions, from which r²SCAN+U relaxed it, with its middle held. A reconstruction may have been missed.", "The remaining notes are on the crystal's structure and ground state.", "In our tests on oxides, the gap in r²SCAN with a U missed measured ones by 0.5 eV on average, and was about as often too wide as too narrow.", "r²SCAN+U can choose the wrong magnetic order, or give one to a crystal that really has none."], "caution": "Some of these results are doubtful; see the notes after them.", "values": {"surface_energy_J_per_m2": 0.62, "ionisation_energy_eV": 6.8, "electron_affinity_eV": 5.34, "ionisation_energy_hse06_eV": 7.75, "electron_affinity_hse06_eV": 4.77, "gap_at_face_eV": 0.92, "filled_surface_states_above_valence_top_eV": 0.33, "empty_surface_states_below_conduction_bottom_eV": 0.21, "tensile_surface_stress_averaged_over_directions_N_per_m": 1.1, "outer_atoms_move_out_from_slab_middle_A": {"O": {"least": -0.24, "greatest": 0.13}, "Sr": -0.43}, "moment_within_spheres_of_topmost_atoms_μB": {"Mn": 3.34}, "their_moment_within_spheres_in_the_crystal_μB": {"Mn": 3.38}}, "structure": {"cell": {"a": 6.668, "b": 6.849, "c": 19.124, "beta": 99.29}, "sites": [["Sr", "4e", 0.1615, 0.0402, 0.2685], ["Sr", "4e", 0.185, 0.1423, 0.5724], ["Mn", "4e", 0.4592, 0.6315, 0.6235], ["P", "4e", 0.0569, 0.1374, 0.908], ["P", "4e", 0.3212, 0.6898, 0.4566], ["P", "4e", 0.3236, 0.5406, 0.2288], ["O", "4e", 0.0056, 0.1867, 0.449], ["O", "4e", 0.1297, 0.5209, 0.6246], ["O", "4e", 0.1876, 0.5012, 0.4687], ["O", "4e", 0.191, 0.6928, 0.255], ["O", "4e", 0.191, 0.6616, 0.9142], ["O", "4e", 0.1942, 0.1366, 0.7025], ["O", "4e", 0.2033, 0.1799, 0.8566], ["O", "4e", 0.4113, 0.7401, 0.0317], ["O", "4e", 0.4233, 0.6119, 0.1638], ["O", "4e", 0.4896, 0.5158, 0.7156], ["O", "4e", 0.4982, 0.6198, 0.4194]], "relaxed_in": "r²SCAN+U (U = 1.7 eV on Mn)", "starting_structure": "a measured one from the Crystallography Open Database", "slab": {"atoms": 204, "thickness_A": 19.3, "surface_cell": {"a": 6.67, "b": 20.31, "gamma": 81.3}}}, "ground_state": {"method": "r²SCAN+U", "program": "dft", "energy_above_hull_meV_per_atom": 0, "magnetic_order": "ferromagnetic", "kind_of_order_is_decided_in_this_method": false}, "notes_on_the_results": {"notes": ["In HSE06 the crystal and the slab may have their open shells in different states, so its band edges are less sure.", "In the slab's middle, the orbitals that have a U started from the crystal's own filling. Near its faces they went on from a thinner slab's, which had started from that too. The free atoms were slightly shaken. Some or all of the outer Mn ions ended in another filling than the crystal's. The outer ions' other fillings weren't searched, and one may lie lower.", "The remaining notes are on the crystal's structure and ground state.", "The magnetic order is undecided, since the lowest states are too close to rank with confidence.", "The gap depends on the order: in r²SCAN+U and on the same k-points, another state, with opposed spins and no net moment, has a gap that is 0.26 eV wider."]}, "run_times": {"this_property": ["The learned potential PET-OMat, first guess at the structure, which DFT may not use (68 atoms): 22 s on 4 vCPUs (AMD EPYC).", "The learned potential PET-OMat, screening and relaxations of candidate slabs, 5 runs: from 8 s (at most 96 atoms) to 13 min (at most 200 atoms, 7 faces) on 16 vCPUs, summing to 26 min.", "r²SCAN+U relaxation in a fixed cell, 10 runs (spin-polarised): from 74 s (68 atoms, 12 k-points, 7 steps) to 22 min (204 atoms, 8 k-points, cell with vacuum, 7 steps) on 16 vCPUs (AMD EPYC), summing to 55 min.", "r²SCAN+U relaxation in a fixed cell (204 atoms, 8 k-points, spin-polarised, cell with vacuum, 7 steps): 9.6 min on 32 vCPUs (AMD EPYC).", "r²SCAN+U single point, 14 runs (spin-polarised): from 26 s (68 atoms, 12 k-points) to 12 min (204 atoms, 10 k-points, cell with vacuum) on 16 vCPUs (AMD EPYC), summing to 46 min.", "r²SCAN+U single point with band energies, 4 runs (spin-polarised): from 18 s (68 atoms, 9 k-points, bands at 1 k-point) to 18 min (204 atoms, 10 k-points, bands at 11 k-points, cell with vacuum) on 16 vCPUs (AMD EPYC), summing to 44 min.", "HSE06 single point with band energies (68 atoms, 9 k-points, bands at 1 k-point, spin-polarised): 95 s on 32 vCPUs (AMD EPYC).", "HSE06 single point, 2 runs (136 atoms, 3 k-points, spin-polarised, cell with vacuum): 1.7 to 2.8 h each on 32 vCPUs.", "HSE06 single point (68 atoms, 4 k-points, spin-polarised, cell with vacuum): 61 min on 16 vCPUs (AMD EPYC).", "Together these used 210 vCPU-hours.", "These runs were for 3 cuts of its faces together."]}}